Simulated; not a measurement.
{"title": "Diffusion of Mn through C49 TiSi₂, by Ti vacancies", "series": ["Guests in C49 TiSi₂, on the Ti site", "Mn in silicides, on a metal's site"], "method": "Plane-wave PAW DFT in our DFT code, in a neutral periodic cell of the ideal crystal, of fixed size, at 0 K, with no zero-point energy or spin–orbit coupling. The learned potential PET-OMat-S 1.0 proposed starting structures, and gives none of the values. r²SCAN relaxed them with quicker settings: a 2×2×2 k-mesh, a smearing of 0.2 eV, coarser grids, larger cores for a host's late metals, and plane waves that fade out around 390 eV. r²SCAN's energies are single points at those structures, on a 5×5×5 mesh (interpolated from a coarser one) with that cutoff at 510 eV and a search for lower electronic and magnetic states, and are extrapolated from a smearing of 0.1 eV to none. PBEsol, RPBE and optB86b-vdW gave single points on the coarse mesh, with spin only where r²SCAN has moments and with those structures stretched to each one's own lattice, and take r²SCAN's correction for the mesh.", "search": "The potential found 19 forms and tried 109 paths between them. r²SCAN then made 26 relaxations, screened the saddles that could matter by single points, and made 20 climbing-image elastic bands, from bent starts. No saddle's vibrations were calculated. The search allows one vacancy, within 6.0 Å of the guest, and at most one host atom on a wrong site, so it leaves out clusters of vacancies. This is diffusion through the perfect lattice, while in a real film grain boundaries are often much faster.", "definitions": "The migration barrier is the highest saddle of the lowest path found on which the guest can travel without end, over the defect's lowest form. The pair has to travel as a whole, so the vacancy must also get round the guest, or leave it and come back. A binding energy is positive where the two attract. The activation energies are the highest saddle over the lone guest on its site, with and without the cost of making the vacancy, and hold at low temperature while few guests are paired. But where a vacancy costs less than the binding energy, most guests on these sites are paired in equilibrium, so the one with equilibrium vacancies counts from the pair, and equals the migration barrier. Clusters aren't allowed for. A guest that prefers another sort of site has to pay that difference too. A removed host atom goes to a reservoir at either of two limits. Each is where the host meets that pure element (hexagonal close-packed Ti; diamond-cubic Si) or, if that comes first, where the other element's vacancies cost nothing. Each method has its own limits, which are named as in r²SCAN. These are outer bounds, which ignore antisites, the host's other compounds and any that the guest would form. A relaxation volume is by how much the defect would swell the crystal at a fixed shape (which the bulk modulus also assumes), and directions are on the conventional cell's three axes.", "known_errors": "Against measurements, the main method's activation energies with equilibrium vacancies, taken at a pure element's chemical potential or midway between the two and not at these records' narrower limits, were 51% off on average (2.25 eV, and at worst 101% too high, for Mo in MoSi₂) for 10 cases in TiC, ZrC, NbC, NiAl, MoSi₂, TiSi₂, CoSi₂ and TiN, and 9 were too high. That misses our mark for the values. The other functionals erred alike. The cell's size and the search's limits explain a part. The rest, which wasn't tested, is probably that real samples are off stoichiometry, and diffuse by clusters of defects or along boundaries. So diffusion in a real film may be many decades faster. The barrier wasn't checked apart from the other terms. In tests, a final mesh 1.6 times as dense moved 9 barriers by 0.01 eV on average (0.4% of their size, and 0.03 eV at most), and 21 vacancies' formation energies by 0.03 eV on average (1.4% of their size, and 0.13 eV at most). Cells of twice the size moved 14 barriers by 0.09 eV on average (3.0% of their size, and 0.39 eV at most), and 12 vacancies' formation energies by 0.07 eV on average (2.3% of their size, and 0.29 eV at most). VASP in our DFT code's place moved 7 barriers by 0.01 eV on average (0.3% of their size, and 0.02 eV at most), and 4 vacancies' formation energies by 0.01 eV on average (0.3% of their size, and 0.02 eV at most). The search can miss a lower path or form. Of 53 routes that a test searched again, twice as hard and with other potentials, 4 ended with a saddle or a resting form over 0.1 eV lower, and 2 with one that much higher, by up to 23% of the barrier. Binding energies are less sure in proportion. The denser mesh moved 7 of them by 0.03 eV on average (9% of their size, and 0.06 eV at most), and the larger cells moved 10 by 0.04 eV (10%, and 0.14 eV at most).", "doubts": ["Some of these results are doubtful; see the notes after them."], "host": {"name": "C49 TiSi₂", "structure": "ZrSi₂ type (C49)", "space_group": "Cmcm (63)", "r²SCAN lattice constants, Å": [3.527, 13.514, 3.565], "r²SCAN bulk modulus, GPa": 139, "supercell": "120 sites, at least 13.2 Å from their images", "formation energy, eV per atom": {"r²SCAN": -0.55, "PBEsol": -0.67, "RPBE": -0.52, "optB86b-vdW": -0.57}, "r²SCAN mean Bader charges, e": {"Ti": 1.25, "Si": -0.62}, "r²SCAN chemical potentials, in eV from the pure elements'": {"Ti-rich (where Si vacancies cost nothing)": {"Ti": -0.25, "Si": -0.7}, "Si-rich": {"Ti": -1.66, "Si": 0.0}}}, "values": {"migration barrier, eV": {"r²SCAN": 4.69, "PBEsol": 4.56, "RPBE": 4.18, "optB86b-vdW": 4.27}, "vacancy's formation energy, eV": {"against pure Ti": {"r²SCAN": 2.93, "PBEsol": 2.94, "RPBE": 2.6, "optB86b-vdW": 2.79}, "Ti-rich (where Si vacancies cost nothing)": {"r²SCAN": 2.68, "PBEsol": 2.94, "RPBE": 2.4, "optB86b-vdW": 2.79}, "Si-rich": {"r²SCAN": 1.27, "PBEsol": 0.93, "RPBE": 1.03, "optB86b-vdW": 1.09}}, "activation energy with equilibrium vacancies, eV": {"Ti-rich (where Si vacancies cost nothing)": {"r²SCAN": 7.33, "PBEsol": 7.46, "RPBE": 6.55, "optB86b-vdW": 7.01}, "Si-rich": {"r²SCAN": 5.92, "PBEsol": 5.44, "RPBE": 5.17, "optB86b-vdW": 5.32}}, "binding energy of the lowest pair, eV": {"r²SCAN": 0.04, "PBEsol": 0.04, "RPBE": 0.04, "optB86b-vdW": 0.04}, "activation energy at a fixed concentration of vacancies, eV": {"r²SCAN": 4.65, "PBEsol": 4.52, "RPBE": 4.14, "optB86b-vdW": 4.23}, "r²SCAN binding energy of a pair 4.69 Å apart, eV": 0.02, "the path's highest hop that moves the guest": {"in which": "the guest moves 2.79 Å", "its top over the lowest pair, eV": {"r²SCAN": 3.3, "PBEsol": 3.46, "RPBE": 3.01, "optB86b-vdW": 3.17}}, "directions": "That barrier is for travel along [1 0 0] or any equivalent. A vacancy that goes further than 6.0 Å from the guest wasn't tried, and might open more directions at that barrier.", "migration barrier within the (0 1 0) plane or any equivalent (an upper bound), eV": {"r²SCAN": 5.08, "PBEsol": 5.09, "RPBE": 4.6, "optB86b-vdW": 4.77}, "migration barrier in all three dimensions (an upper bound), eV": {"r²SCAN": 6.61, "PBEsol": 6.78, "RPBE": 6.13, "optB86b-vdW": 6.46}, "agreement": "r²SCAN, PBEsol, RPBE and optB86b-vdW put the migration barrier from 4.18 to 4.69 eV, a spread of 11% of r²SCAN's value."}, "rates": {"about": "Each is log₁₀ of a rate in s⁻¹, as ν exp(−E/kT) with that functional's energy. ν is 9.9 THz, the frequency in a sine-shaped well of the limiting hop's r²SCAN height, length and mass. That leaves out the entropy and the number of equivalent hops, which can add two or more decades, and an error of 0.1 eV is 0.75 decades at 400 °C.", "one pair's passages over the highest saddle": {"100 °C": {"r²SCAN": -50.3, "PBEsol": -48.6, "RPBE": -43.5, "optB86b-vdW": -44.6}, "400 °C": {"r²SCAN": -22.1, "PBEsol": -21.2, "RPBE": -18.3, "optB86b-vdW": -19.0}, "800 °C": {"r²SCAN": -9.0, "PBEsol": -8.4, "RPBE": -6.6, "optB86b-vdW": -7.0}}}, "the lowest form, in r²SCAN": {"form": "The guest is on a site of Ti, 0.12 Å from its centre. Empty site: Ti (4.9 Å from the guest).", "guest's nearest atoms' distances, Å": {"Si": [2.53, 2.55, 2.56, 2.56, 2.57, 2.57, 2.58, 2.61, 2.85, 3.07]}, "guest's Bader charge, e": 0.52, "guest's Bader volume, Å³": 11.2, "guest's moment, μB": 2.88, "relaxation volume, Å³": -6.9, "atoms around the guest (x y z from it, Å)": "Si 1.70 0.68 -1.75; Si 1.74 -1.86 0.02; Si 1.70 0.68 1.79; Si -0.03 -1.85 -1.77; Si -1.74 0.76 1.73; Si -1.79 -1.85 0.01; Si -0.02 -1.85 1.81; Si -1.79 0.78 -1.74; Si 1.71 2.27 0.02; Si -1.90 2.41 -0.05; Ti -0.04 2.91 -1.77; Ti -0.03 2.90 1.80"}, "the highest saddle, in r²SCAN": {"on a hop in which": "an atom of Ti moves 2.01 Å and an atom of Si moves 1.13 Å", "guest's nearest atoms' distances, Å": {"Si": [2.22, 2.27, 2.33, 2.53, 2.6, 2.67, 2.81, 2.83], "Ti": [2.88]}, "guest's Bader charge, e": 0.16, "guest's Bader volume, Å³": 11.5, "guest's moment, μB": 2.35, "relaxation volume, Å³": 8.6, "guest's moment in the other methods, μB": {"PBEsol": 0.58, "RPBE": 1.58, "optB86b-vdW": 1.08}, "atoms around the guest (x y z from it, Å)": "Si -0.19 -1.26 1.82; Si 1.79 0.37 -1.36; Si -1.89 0.33 -1.32; Si -0.10 -2.16 -1.31; Si 1.68 1.93 0.48; Si -1.81 1.91 0.47; Si 1.64 0.37 2.26; Si 1.62 -2.26 0.52; Ti -0.07 2.56 -1.31; Si -1.81 0.41 2.29; Ti -0.07 -0.22 -3.10; Si -1.82 -2.55 0.64; Ti -0.07 2.54 2.30; Ti 3.45 -0.25 0.52"}, "path": {"about": "Energies here are r²SCAN's with the quicker settings, over form A, which is the lowest with the final ones. These hops can be repeated without end, and each round advances the guest by 1.76 Å along [1 0 0] on average.", "forms": {"A": {"energy, eV": 0.0, "form": "The guest is on a site of Ti, 0.12 Å from its centre. Empty site: Ti (4.9 Å from the guest)."}, "B": {"energy, eV": 0.01, "form": "The guest is on a site of Ti, 0.09 Å from its centre. Empty site: Ti (4.6 Å from the guest)."}, "C": {"energy, eV": 4.47, "form": "The guest is on a site of Ti, 0.58 Å from its centre. Empty or shared sites: Si (3.2 Å from the guest), Ti (5.1 Å from the guest), Ti (5.1 Å from the guest). An atom of Si lies off the sites, 2.22 Å from the guest. An atom of Ti (4.4 Å from the guest) lies off the sites, 2.31 Å from an atom of Si."}, "D": {"energy, eV": 1.92, "form": "The guest lies off the sites, 1.87 Å from the nearest. Empty sites: Ti (2.7 Å from the guest), Ti (2.8 Å from the guest)."}}, "hops": [{"from": "B", "to": "C", "in which": "an atom of Ti moves 2.01 Å and an atom of Si moves 1.13 Å", "top, eV": 4.64}, {"from": "C", "to": "B", "in which": "an atom of Ti moves 2.01 Å and an atom of Si moves 1.13 Å", "top, eV": 4.64}, {"from": "B", "to": "D", "in which": "the guest moves 2.61 Å", "top, eV": 3.27}, {"from": "D", "to": "B", "in which": "the guest moves 2.79 Å", "top, eV": 3.27}]}, "notes_on_the_results": {"doubts": ["A host atom's hop limits the path, and atoms can take wrong sites well under its top. Cycles with two host atoms on wrong sites weren't tried, so the barrier is an upper bound."]}, "run_times": ["r²SCAN relaxation of the perfect supercell, in our DFT code (120 atoms): 64 s on 16 vCPUs (AMD EPYC).", "r²SCAN single points at the full cutoff, on the fine mesh with a search for lower electronic states, and on the coarse mesh, in our DFT code, 9 runs (119 to 120 atoms): 26 to 43 s each on one H100.", "single points in PBEsol, RPBE, optB86b-vdW, in our DFT code, 4 runs (119 to 120 atoms): 10 to 125 s each on one H100.", "relaxations of a reference crystal or molecule in each functional, in our DFT code, 8 runs (2 to 8 atoms): 6 to 86 s each on 8 vCPUs (AMD EPYC).", "a search for forms and paths with the learned potential PET-OMat-S 1.0, which only proposes structures (119 atoms): 1,313 s on 8 vCPUs (AMD EPYC).", "a stretch of the search for the lowest path, which is many r²SCAN relaxations and elastic bands, in our DFT code (119 atoms): 1,097 s on one H100.", "a search for single sites' forms with the learned potential PET-OMat-S 1.0, which only proposes structures, 2 runs (119 to 120 atoms): 60 to 320 s each on 4 vCPUs (AMD EPYC, Intel Xeon).", "r²SCAN relaxations of one site, in our DFT code, 2 runs (119 to 120 atoms): 164 to 173 s each on 8 vCPUs (AMD EPYC)."]}